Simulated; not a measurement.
{"formula": "NaTl3Tc2O8", "space_group": "C2/m", "property": "Bader charges", "method": {"name": "r²SCAN, with Bader's analysis of the density", "program": "our DFT code", "known_error": "In our tests on over 100 crystals, our DFT code's and VASP's mean charges of an element differed by 0.01 e in the median, and by about 0.3 e at most, in perchlorates, where our DFT code's match a calculation with all the electrons."}, "notes": ["Sites are numbered by element in the order of the structure's list, and are given only where an element's atoms differ by 0.05 e or more.", "A Bader charge is not an oxidation state: in a salt it's usually smaller, and in an alloy it also counts how the atoms share the space.", "Our own script averages the atoms' charges, and gives any maximum of the density on a bond between two like atoms of a non-metal or metalloid to those atoms.", "Electrons between the atoms, as in an electride, count as an atom's unless the density has a maximum there.", "The values leave out spin–orbit coupling.", "The remaining notes are on the crystal's structure and ground state.", "Without a U, r²SCAN can turn an insulating oxide or halide with moments into a metal.", "r²SCAN can give a metal moments that are too large, or that the real one lacks, and can choose the wrong order."], "caution": "The crystal's structure or ground state is in some doubt; see the notes after the results.", "values": {"mean_charges_e": {"Na": 0.9, "Tl": 0.81, "Tc": 2.34, "O": -1.0}, "charges_of_unlike_sites_e": {"Tl1": 0.86, "Tl2": 0.79}, "mean_basin_volumes_Å3": {"Na": 8.7, "Tl": 27.8, "Tc": 11.7, "O": 16.3}}, "structure": {"cell": {"a": 10.485, "b": 6.058, "c": 7.757, "beta": 90.27}, "sites": [["Na", "2a", 0, 0, 0], ["Tl", "2c", 0, 0, 0.5], ["Tl", "4i", 0.3238, 0, 0.1652], ["Tc", "4i", 0.331, 0, 0.7129], ["O", "4i", 0.1733, 0, 0.7949], ["O", "4i", 0.3454, 0, 0.4873], ["O", "8j", 0.1021, 0.2496, 0.2109]], "relaxed_in": "r²SCAN", "starting_structure": "a calculated one from the Alexandria database"}, "ground_state": {"method": "r²SCAN", "program": "our DFT code", "energy_above_hull_meV_per_atom": 16, "magnetic_order": "ferromagnetic", "kind_of_order_is_decided_in_this_method": false}, "notes_on_the_results": {"notes": ["The remaining notes are on the crystal's structure and ground state.", "The crystal's relaxation began in space group P-3m1 with 14 atoms in the primitive cell, and didn't keep that symmetry.", "The magnetic order is undecided, since the lowest states are too close to rank with confidence."]}, "run_times": {"this_property": ["Our DFT code, r²SCAN single point with Bader charges (28 atoms, 192 k-points, spin-polarised): 2.3 min on 16 vCPUs (Intel Xeon)."]}}